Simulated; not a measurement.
{"material": "amorphous SiO₂/largely crystalline HfO₂ with an oxide layer of 75% P and 25% Zr", "family": "dipole layers between amorphous silica and largely crystalline hafnia", "design": {"dopant": "Zr", "codopant": "P", "share": 75}, "added_cations_1e14_per_cm2": {"P": 5.44, "Zr": 1.81}, "method": "Learned potentials made this structure. NEP89 quenched the two films, and PET-MAD relaxed them, and then, with every mass set to 25 u, melted the middle of the stack at 5000 K, held it at 3200 K for 4.5 ps, cooled it to 1400 K in 9 ps and then to 100 K, and relaxed it. r²SCAN at 500 eV (PAW, Γ point, dipole correction) then relaxed it for up to 12 steps, towards 0.12 eV/Å. Atoms tagged 0 stayed where the potentials put them, and those tagged 2 moved as one body. The undoped stacks' and crystalline oxides' values were calculated beforehand in the DFT code, with the same PAW files. A threshold shift is the vacuum step of a blank, which is the same stack with a layer of HfO₂, less this stack's. In trials with P alone, no chain of bonds joined the silica to the hafnia in 3 of 16 cells. The shift of such a cell is that of two separate faces with the oxide between them, and not of a bonded gate stack.", "check_against_measurements": "This method missed its check: for six elements, differences between mean shifts were 0.32 V off, where 0.25 was allowed and predicting no change gives 0.44. That supports a large change's direction, and not its size. The other quantities are unchecked. No measured shift was compared for P. No measured shift was compared for Zr.", "limits": "There is no silicon channel, gate metal or fixed charge, and the layer was put at the interface by hand. The potentials have no explicit long-range electrostatics. PET-MAD's energies favour large dipoles more than r²SCAN's do, so it probably exaggerates differences between layers. The slab's free faces can set its gap. The melt's height is fixed by an assumed volume for each oxide, which the added thickness mostly repeats.", "note": "This is one small glass. Its step scatters from glass to glass by 0.6 to 1.2 V, depending on the layer, so only the mean of many is a prediction. A state's shares are as the DFT code divides it among the atoms, and another division would give other shares.", "zero_of_the_shifts": "The blank only adds HfO₂ to HfO₂, which should shift nothing, yet its vacuum step lies 0.26 ± 0.05 V from that of the stack with no layer, for an unknown cause. So the zero of these shifts is unsure by about that much, and those from the blank were mostly more negative than the measured ones.", "threshold_shift_of_all_cells_V": {"mean": -0.471, "standard_error": 0.108, "cells": 128, "mean_from_the_stack_with_no_layer": -0.206}, "r2SCAN": {"vacuum_step_hafnia_less_silica_eV": -2.384, "slab_gap_eV": 3.781, "highest_filled_state_shares": {"O": 0.96, "Si": 0.03, "Hf": 0.0, "P": 0.0, "Zr": 0.01}, "lowest_empty_state_shares": {"O": 0.4, "Si": 0.0, "Hf": 0.6, "P": 0.0, "Zr": 0.0}, "threshold_shift_V": 0.962, "largest_force_left_eV_per_angstrom": 0.055, "dopants": {"P": {"effective_coordination_number": 3.91, "oxygen_bond_angstrom": 1.539, "share_of_its_oxygens_on_Si": 0.13, "share_of_its_oxygens_on_Hf": 0.61}, "Zr": {"effective_coordination_number": 5.01, "oxygen_bond_angstrom": 2.07, "share_of_its_oxygens_on_Si": 0.45, "share_of_its_oxygens_on_Hf": 0.09}}, "Si_O_Si_bridges": 43, "oxygens_on_one_Si": 10, "O_O_bonds": 0}, "structure_from_the_learned_potentials": {"cell_angstrom": [10.5, 10.5, 30.0], "elements": "O O Si O O O O O O Si Si O Si Si Si O O O Si O O O Si O O O Si Si O O Si O O O Si O Si O O Si O O O O O Si O Si O Si Si O O Si Si Si O O O O O Si O O O O Si Si O O O O Hf Hf O Hf O O Hf O Hf O O Hf Hf O Hf O Hf O O O O O O Hf O O O O O Hf O Hf O O Hf Hf O O Hf O O O O O O O O O Hf O O O O Hf O O Hf Hf Hf O O Hf O Hf Hf O O O O O Hf O P O P P O O O P O O O O O O O O Zr P Zr O O O O P O O O", "tags": "100001000111110101000100000111101001000111011101100111001001000100101010111212121111222121222211111122111121212122212122121122121111222222221122111111111111111111111111111", "positions_angstrom": [[5.378, 4.168, 10.109], [2.27, 1.735, 8.357], [4.449, 5.534, 6.159], [8.019, 7.15, 5.166], [8.524, 3.012, 6.391], [8.022, 5.025, 10.506], [5.318, 6.712, 5.418], [0.569, 9.319, 8.606], [6.514, 10.289, 7.657], [2.834, 0.714, 9.588], [0.478, 7.795, 12.011], [5.873, 8.9, 9.748], [2.131, 6.241, 13.956], [1.492, 0.121, 12.261], [6.81, 8.898, 8.474], [5.533, 6.007, 11.649], [5.598, 1.404, 5.794], [8.336, 9.018, 9.078], [6.651, 0.181, 6.058], [6.735, 7.722, 7.364], [9.37, 0.597, 7.81], [4.24, 0.501, 10.473], [8.494, 4.187, 7.504], [1.124, 5.967, 8.282], [9.398, 8.479, 6.857], [2.342, 7.92, 7.135], [1.857, 1.486, 6.769], [9.395, 4.048, 10.212], [9.197, 2.924, 11.39], [3.937, 8.175, 11.063], [3.909, 3.995, 15.081], [7.057, 4.287, 8.204], [7.998, 2.612, 14.151], [2.818, 5.676, 6.065], [5.484, 4.293, 8.548], [1.699, 0.71, 10.735], [4.62, 2.615, 6.291], [8.17, 0.663, 5.622], [8.886, 5.684, 7.087], [4.839, 9.502, 10.822], [0.882, 6.478, 12.949], [6.776, 3.454, 12.112], [1.88, 10.378, 6.537], [1.568, 8.979, 12.286], [3.457, 6.672, 13.118], [1.324, 5.935, 9.926], [4.791, 5.529, 7.754], [3.973, 6.629, 11.562], [7.924, 0.835, 12.364], [1.972, 9.331, 7.77], [1.638, 6.504, 6.815], [0.346, 4.74, 10.456], [5.394, 3.78, 14.454], [6.499, 4.727, 11.154], [9.27, 1.555, 6.487], [6.573, 7.714, 5.744], [0.675, 7.299, 10.482], [0.367, 1.914, 6.21], [4.869, 4.063, 5.559], [2.673, 0.672, 13.221], [4.868, 2.918, 7.893], [9.285, 6.987, 6.205], [3.149, 9.836, 8.762], [2.588, 4.702, 14.407], [9.59, 3.572, 8.532], [6.321, 9.27, 5.272], [8.025, 2.433, 12.468], [9.541, 9.507, 8.113], [8.924, 3.438, 18.747], [3.066, 2.214, 5.972], [2.868, 5.844, 10.569], [0.346, 6.641, 5.814], [4.875, 4.873, 20.667], [8.542, 4.604, 20.67], [3.317, 0.708, 21.18], [3.152, 0.826, 23.296], [6.62, 0.554, 21.21], [8.402, 9.917, 22.818], [5.032, 9.872, 20.711], [6.65, 7.512, 24.831], [3.316, 0.611, 15.059], [4.322, 5.081, 16.218], [10.135, 5.86, 21.137], [10.315, 1.857, 19.356], [10.151, 6.073, 23.308], [3.148, 4.699, 24.781], [8.405, 3.409, 24.404], [6.053, 6.225, 17.616], [4.903, 8.66, 24.402], [3.241, 8.74, 20.752], [1.403, 7.189, 23.015], [4.9, 1.944, 23.011], [4.902, 7.192, 23.013], [3.15, 9.95, 24.764], [10.157, 3.297, 20.918], [8.302, 9.868, 20.632], [1.451, 3.09, 19.097], [3.041, 5.841, 21.18], [5.488, 9.186, 18.548], [10.06, 0.607, 21.009], [10.15, 7.512, 24.83], [3.152, 6.072, 23.308], [1.347, 8.411, 19.116], [1.372, 4.458, 20.688], [3.335, 3.408, 20.812], [8.392, 8.613, 18.99], [6.651, 6.076, 23.305], [3.081, 1.904, 19.571], [10.156, 2.259, 24.824], [5.441, 0.976, 14.111], [8.402, 8.663, 24.402], [6.748, 5.649, 21.159], [8.407, 4.668, 22.825], [1.406, 1.943, 23.006], [1.397, 9.915, 22.817], [8.088, 1.235, 19.154], [6.654, 9.955, 24.774], [6.642, 8.569, 20.878], [4.907, 9.916, 22.818], [10.156, 4.701, 24.782], [1.34, 9.67, 20.711], [3.152, 2.256, 24.831], [9.494, 0.167, 15.314], [1.285, 5.877, 19.278], [4.897, 4.665, 22.825], [4.901, 3.408, 24.406], [10.062, 8.605, 20.871], [6.652, 4.702, 24.776], [2.888, 7.147, 19.517], [6.808, 7.286, 19.271], [10.119, 7.252, 19.283], [8.412, 6.04, 19.236], [8.4, 7.192, 23.013], [10.154, 0.824, 23.298], [6.652, 2.262, 24.827], [1.402, 8.659, 24.402], [6.652, 0.826, 23.299], [3.154, 7.509, 24.834], [10.151, 9.953, 24.773], [8.403, 1.943, 23.011], [4.788, 0.899, 18.963], [4.44, 9.363, 14.501], [1.404, 3.408, 24.404], [1.402, 4.664, 22.823], [5.046, 10.425, 17.692], [4.915, 6.76, 19.913], [7.567, 2.647, 18.724], [0.183, 0.224, 16.232], [3.679, 10.278, 17.031], [1.407, 0.945, 15.693], [10.336, 7.091, 17.154], [5.66, 9.931, 13.787], [3.676, 2.502, 15.685], [6.774, 3.353, 19.875], [9.504, 8.397, 12.203], [6.048, 0.5, 16.733], [7.018, 9.471, 14.239], [0.055, 0.493, 12.836], [1.539, 0.638, 19.381], [10.241, 0.836, 17.551], [8.98, 9.9, 13.399], [0.304, 7.803, 15.894], [6.457, 2.337, 15.311], [5.594, 9.746, 12.254], [6.936, 2.812, 17.355], [1.634, 7.09, 15.332], [0.793, 9.243, 16.451], [4.619, 5.701, 17.564], [3.594, 6.836, 17.67], [4.376, 4.58, 18.627], [9.824, 8.063, 14.809]]}, "structure_after_r2SCAN": {"cell_angstrom": [10.5, 10.5, 30.0], "elements": "O O Si O O O O O O Si Si O Si Si Si O O O Si O O O Si O O O Si Si O O Si O O O Si O Si O O Si O O O O O Si O Si O Si Si O O Si Si Si O O O O O Si O O O O Si Si O O O O Hf Hf O Hf O O Hf O Hf O O Hf Hf O Hf O Hf O O O O O O Hf O O O O O Hf O Hf O O Hf Hf O O Hf O O O O O O O O O Hf O O O O Hf O O Hf Hf Hf O O Hf O Hf Hf O O O O O Hf O P O P P O O O P O O O O O O O O Zr P Zr O O O O P O O O", "tags": "100001000111110101000100000111101001000111011101100111001001000100101010111212121111222121222211111122111121212122212122121122121111222222221122111111111111111111111111111", "positions_angstrom": [[5.363, 4.236, 10.107], [2.27, 1.735, 8.357], [4.449, 5.534, 6.159], [8.019, 7.15, 5.166], [8.524, 3.012, 6.391], [8.035, 5.128, 10.445], [5.318, 6.712, 5.418], [0.569, 9.319, 8.606], [6.514, 10.289, 7.657], [2.856, 0.736, 9.551], [0.437, 7.949, 11.964], [5.898, 8.938, 9.767], [2.142, 6.53, 13.9], [1.485, 0.249, 12.202], [6.81, 8.898, 8.474], [5.553, 6.153, 11.556], [5.598, 1.404, 5.794], [8.337, 9.012, 9.073], [6.651, 0.181, 6.058], [6.735, 7.722, 7.364], [9.37, 0.597, 7.81], [4.272, 0.593, 10.407], [8.494, 4.187, 7.504], [1.124, 5.967, 8.282], [9.398, 8.479, 6.857], [2.342, 7.92, 7.135], [1.857, 1.486, 6.769], [9.406, 4.142, 10.163], [9.23, 3.022, 11.329], [3.917, 8.315, 11.036], [3.996, 4.425, 14.999], [7.057, 4.287, 8.204], [8.089, 2.867, 14.035], [2.818, 5.676, 6.065], [5.484, 4.293, 8.548], [1.708, 0.763, 10.674], [4.62, 2.615, 6.291], [8.17, 0.663, 5.622], [8.886, 5.684, 7.087], [4.862, 9.606, 10.797], [0.848, 6.661, 12.944], [6.792, 3.579, 12.04], [1.88, 10.378, 6.537], [1.542, 9.112, 12.279], [3.482, 6.83, 13.045], [1.322, 6.023, 9.918], [4.791, 5.529, 7.754], [3.989, 6.761, 11.488], [7.893, 0.996, 12.3], [1.972, 9.331, 7.77], [1.638, 6.504, 6.815], [0.34, 4.842, 10.456], [5.374, 4.155, 14.187], [6.508, 4.854, 11.092], [9.27, 1.555, 6.487], [6.573, 7.714, 5.744], [0.674, 7.395, 10.462], [0.367, 1.914, 6.21], [4.869, 4.063, 5.559], [2.667, 0.858, 13.128], [4.868, 2.918, 7.893], [9.285, 6.987, 6.205], [3.149, 9.836, 8.762], [2.563, 5.045, 14.509], [9.59, 3.572, 8.532], [6.321, 9.27, 5.272], [8.051, 2.585, 12.379], [9.541, 9.507, 8.113], [9.116, 4.166, 18.383], [3.066, 2.214, 5.972], [2.872, 5.956, 10.54], [0.346, 6.641, 5.814], [5.113, 5.656, 20.387], [8.759, 5.377, 20.354], [3.549, 1.52, 20.882], [3.395, 1.655, 22.993], [6.846, 1.353, 20.918], [8.644, 10.747, 22.514], [5.272, 10.644, 20.443], [6.893, 8.342, 24.527], [3.364, 1.046, 14.919], [4.598, 5.605, 15.973], [10.361, 6.663, 20.845], [10.564, 2.629, 19.026], [10.394, 6.902, 23.004], [3.39, 5.528, 24.478], [8.648, 4.238, 24.1], [6.28, 6.9, 17.344], [5.146, 9.49, 24.098], [3.49, 9.532, 20.438], [1.646, 8.019, 22.712], [5.143, 2.773, 22.707], [5.145, 8.021, 22.709], [3.392, 10.779, 24.461], [10.383, 4.103, 20.575], [8.54, 10.671, 20.331], [1.692, 3.881, 18.795], [3.278, 6.652, 20.876], [5.674, 9.839, 18.327], [10.321, 1.427, 20.696], [10.393, 8.341, 24.527], [3.395, 6.902, 23.004], [1.572, 9.198, 18.846], [1.618, 5.246, 20.388], [3.55, 4.197, 20.554], [8.629, 9.376, 18.73], [6.894, 6.905, 23.001], [3.342, 2.726, 19.262], [10.398, 3.088, 24.521], [5.455, 1.321, 13.936], [8.645, 9.492, 24.099], [6.985, 6.444, 20.86], [8.65, 5.497, 22.521], [1.649, 2.772, 22.702], [1.64, 10.744, 22.514], [8.31, 1.978, 18.901], [6.897, 10.784, 24.47], [6.888, 9.351, 20.589], [5.15, 10.745, 22.515], [10.399, 5.531, 24.478], [1.603, 10.488, 20.402], [3.394, 3.085, 24.527], [9.538, 0.593, 15.206], [1.542, 6.666, 19.004], [5.14, 5.495, 22.522], [5.144, 4.238, 24.102], [10.308, 9.435, 20.619], [6.895, 5.531, 24.472], [3.137, 7.933, 19.184], [7.036, 8.052, 18.967], [10.347, 8.035, 19.085], [8.649, 6.805, 18.948], [8.643, 8.021, 22.71], [10.396, 1.653, 22.994], [6.894, 3.091, 24.523], [1.645, 9.488, 24.098], [6.894, 1.656, 22.995], [3.397, 8.339, 24.53], [10.394, 10.782, 24.469], [8.646, 2.772, 22.707], [5.006, 1.59, 18.681], [4.452, 9.749, 14.515], [1.647, 4.237, 24.1], [1.645, 5.493, 22.519], [5.191, 11.046, 17.473], [5.148, 7.514, 19.614], [7.767, 3.369, 18.44], [0.283, 0.764, 16.023], [3.798, 10.843, 16.907], [1.446, 1.583, 15.479], [10.512, 7.741, 17.011], [5.67, 10.248, 13.741], [3.846, 2.937, 15.669], [7.013, 4.119, 19.598], [9.466, 8.576, 12.127], [6.191, 1.048, 16.48], [7.011, 9.775, 14.233], [0.052, 0.674, 12.748], [1.817, 1.455, 19.07], [10.405, 1.315, 17.396], [8.986, 10.103, 13.338], [0.48, 8.346, 15.711], [6.485, 2.769, 15.104], [5.587, 9.893, 12.241], [7.04, 3.427, 17.116], [1.747, 7.557, 15.179], [1.045, 9.808, 16.099], [4.86, 6.346, 17.272], [3.822, 7.47, 17.342], [4.604, 5.269, 18.386], [9.93, 8.511, 14.672]]}, "run_times": ["melt and quench of 2 cells with the learned potential PET-MAD, 64 runs (171 atoms): 2,041 to 5,690 s each on 4 vCPUs (AMD EPYC, Intel Xeon).", "r²SCAN relaxation, 128 runs (171 atoms): 149 to 889 s each on 16 vCPUs (AMD EPYC, Intel Xeon).", "HSE06 single point, 4 runs (171 atoms): 454 to 640 s each on 16 vCPUs (AMD EPYC, Intel Xeon)."]}